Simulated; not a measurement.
{"formula": "BaNiZn3", "space_group": "Pm-3m", "property": "orbital make-up of the electronic states", "method": {"name": "r²SCAN, with Löwdin's projections of the states", "program": "our DFT code", "known_error": "In our tests on 61 crystals, our DFT code and VASP agreed within 0.05 eV on a centre and 1 point on a share nine times in ten, but another choice of orbitals often changes a share by 10 to 60% of itself, and typically moves a centre by 0.1 eV, or by 0.3 for an early metal's d and 0.7 for a metal's p."}, "notes": ["Our DFT code projects the states on free atoms' orbitals, made orthogonal by Löwdin's method, and our own script averages over energy, so counts and shares are approximate.", "A shell's centre is the mean energy of the middle 80% of its filled states, over all its element's atoms, and its marks are the means around their 10% and 90% points. Its count includes its share of the bonds, so a formally empty shell has one too.", "In our tests against measurement (in arXiv:1505.05245 and arXiv:2007.11150), r²SCAN put the d states of Zn and Cd 1.6 to 3.2 eV too high.", "Energies are from the Fermi level, and states are counted down to −12 eV, or −17 for Ba 5p and Zn 3d. A shell may have gaps between its marks, so its centre is a mean and needn't be a level. Weight in a distant band can pull a mark far out, and the centre too.", "Densities of states are of both spins, and are converged to about 5%, except beside narrow peaks and in dips. Those at the Fermi level are averaged over about 0.1 eV, so beside a steep edge they take in its tail.", "The rest of the states lies in shells that aren't named, such as most elements' outer s, or in no orbital, as between the atoms. Most metals' empty p shells aren't projected on, so their neighbours' counts and shares take in part of that weight.", "The empty d shell of Ba is projected on for the shares, and not for the counts.", "The d shell of Ba is wide enough to take in part of the neighbours' states, so its weight at the Fermi level can be too high.", "These states are calculated without spin–orbit coupling, which would split Ba 5p."], "values": {"filled_shells": {"Ba 5p": {"electrons_per_atom": 6.0, "centre_eV": -14.05, "lower_mark_eV": -14.2, "upper_mark_eV": -13.9}, "Ni 3d": {"electrons_per_atom": 9.1, "centre_eV": -2.0, "lower_mark_eV": -2.9, "upper_mark_eV": -1.5}, "Zn 3d": {"electrons_per_atom": 10.0, "centre_eV": -7.26, "lower_mark_eV": -7.5, "upper_mark_eV": -7.0}}, "states_at_the_fermi_level_per_eV_per_atom": 0.31, "mean_states_per_eV_per_atom_in_ranges_from_the_fermi_level": {"−1.5 to 0 eV": 0.37, "−0.3 to 0 eV": 0.28, "0 to 0.3 eV": 0.59, "0 to 1.5 eV": 0.48}, "shares_at_the_fermi_level_percent": {"Ba 5d": 45, "Ni 3d": 20, "Zn 3d": 1, "the rest": 35}, "states_at_the_fermi_level_per_eV_per_atom_of_its_element": {"Ba 5d": 0.69, "Ni 3d": 0.3, "Zn 3d": 0.004}}, "structure": {"cell": {"a": 4.723}, "sites": [["Ba", "1a", 0, 0, 0], ["Ni", "1b", 0.5, 0.5, 0.5], ["Zn", "3c", 0, 0.5, 0.5]], "relaxed_in": "r²SCAN", "starting_structure": "a calculated one from the Alexandria database"}, "ground_state": {"method": "r²SCAN", "program": "our DFT code", "energy_above_hull_meV_per_atom": 35, "magnetic_order": "none"}, "notes_on_the_results": {"notes": ["Within 1.5 eV of the Fermi level the density of states, per eV and atom and averaged over about 0.1 eV, is highest (0.80) at +0.25 eV. It stays above half of that from +0.08 to +0.58 eV. Within 1.5 eV of the Fermi level it is lowest (0.22) at +0.75 eV."]}, "run_times": {"this_property": ["Our DFT code, r²SCAN single point with density of states, 2 runs (5 atoms, 8×8×8 k-mesh, 14×14×14 k-mesh for the density of states): 13 s each on 4 vCPUs (AMD EPYC).", "Of these, the runs added for the analysis of the shells (methods run: r²SCAN) used 52 vCPU-seconds.", "Of these, the runs added for the analysis of the Fermi level (methods run: r²SCAN) used 52 vCPU-seconds.", "A calculation may also rest on runs that weren't added for it."]}}